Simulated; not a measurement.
{"material": "amorphous La₀.₈Nb₀.₂O₁.₇ on GaN", "family": "amorphous insulators on GaN and silicon carbide", "design": {"channel": "GaN", "host": "La", "guest": "Nb", "share": 0.2, "nitrogen": 0}, "what": "band alignment of amorphous La₀.₈Nb₀.₂O₁.₇ on GaN(0001)", "method": "The line-up is the mean of 10 stacks in r²SCAN, and the insulator's edges are the median of 6 vibrating cells in dielectric-dependent PBE0. All were quenched with the learned potential PET-MAD. The channel's edges are HSE06's, with spin–orbit coupling. The code is our DFT code, but for the channel's lattice and spin–orbit shift and the permittivity, which are VASP's. The interfaces are abrupt, with no interlayer. A stack has a gap if r²SCAN gives it over 0.3 eV at its one k-point. The others are averaged in, and the barriers are unsound if they are the majority. The optical permittivity is from r²SCAN in VASP.", "check_against_measurements": {"summary": "Barriers for holes were compared with 18 photoemission values from three groups, mostly of simple oxides on GaN. A change of insulator within one group's values was 0.63 eV off, against 1.03 eV for predicting no change, but among the metal oxides alone it was hardly better than predicting no change. Barriers for electrons failed the same check (1.6 eV off, no better than no change), and oxynitrides, the interface's own dipole and the other properties are unchecked.", "properties": {"barrier for holes": {"bar": "missed, with an error in a change of 0.63 eV, where 0.5 was allowed and predicting no change gives 1.03", "least_change_taken_as_resolved": "0.65 eV"}}, "failed": {"barrier for electrons": "an error in a change of 1.63 eV, against a bar of 0.50 and 1.60 for predicting no change"}}, "known_limit": "Against 12 measured cases on GaN and SiC, ten of this method's conduction edges were within about 0.8 eV, as often high as low. MgO's was about 3 eV too low, and that of an oxide of Al and Ti 1.5 eV too high. So a change in the barrier for electrons between insulators was no better than predicting none.", "caveats": ["By our own rule, a cell is partly crystallised if its cations' strongest Bragg peak is over half a perfect crystal's. Glassy ones have 0.15 to 0.4 of it, and some lie between.", "The hybrid's gaps of these glasses can miss those of real films by about 2 eV either way. Silica's is 9.9 eV against a measured 8.9 (Afanas'ev and Stesmans, 2000), and MgO's barriers on GaN are 2.3 eV for holes and 0.1 for electrons, against a measured 1.2 and 2.8 (Supardan and colleagues, 2019)."], "against_photoemission": "This very pair wasn't compared. In the check's La₂O₃ on GaN, the barrier for holes is 0.97 eV below one group's measured value. This design may miss by another amount.", "percent_of_stacks_with_a_gap": 100.0, "channel_gap_ev": 3.154, "values": {"electron_barrier_ev": 1.71, "hole_barrier_ev": 0.563, "insulator_gap_ev": 5.427, "density_g_cm3": 5.652, "optical_permittivity": 4.124}, "standard_errors_of_sampling": {"electron_barrier_ev": 0.117, "hole_barrier_ev": 0.108, "insulator_gap_ev": 0.071, "density_g_cm3": 0.053, "optical_permittivity": 0.041}, "partly_crystallised_but_counted_with_the_rest": {"stacks": "1 of 10", "cells_of_the_glass": "2 of 6"}, "definitions": "The barrier for holes is the channel's valence edge less the insulator's, and that for electrons is the insulator's conduction edge less the channel's. By our own rule, the glass's valence edge passes over one filled level for every 20 anions, which in oxides usually puts it 0.2 to 0.7 eV under the highest, and with nitrogen can put it further. Its conduction edge passes over up to as many empty levels that are spread over fewer than ten atoms.", "run_times": ["r²SCAN and HSE06 on the channel's crystal in our DFT code (4 atoms): 11 s on 16 vCPUs (Intel Xeon).", "melt, quench and vibrations of the glass with PET-MAD, 6 runs (92 atoms): 1,123 to 1,785 s each on 4 vCPUs (AMD EPYC, Intel Xeon).", "r²SCAN relaxation of the glass in our DFT code, 6 runs (92 atoms): 192 to 1,268 s each on 16 vCPUs (AMD EPYC, Intel Xeon).", "levels of the glass in our DFT code, once with HSE06 and twice with dielectric-dependent PBE0, 6 runs (92 atoms): 231 to 415 s each on 16 vCPUs (AMD EPYC, Intel Xeon).", "melt and quench of the insulator on the channel with PET-MAD, 10 runs (274 atoms): 575 to 4,287 s each on 16 vCPUs (AMD EPYC, Intel Xeon).", "r²SCAN relaxation of the stack in our DFT code, 10 runs (364 atoms): 432 to 1,181 s each on 16 vCPUs (AMD EPYC, Intel Xeon)."]}